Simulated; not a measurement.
{"formula": "Bi2MnTeO8", "space_group": "C2/m", "property": "relaxed structure and formation energy", "method": {"name": "r²SCAN+U (U = 1.7 eV on Mn)", "program": "dft", "known_error": "On oxides and halides with a U in our tests, it missed measured formation enthalpies by 0.03 eV per atom and volumes by 1% on average. Its competing phases and elements may have used any of our builds. Put on one zero, their energies agreed within 0.13 meV per atom in nine of ten, but about one magnetic run in fifty ended in another state."}, "notes": ["The hull is built from a list of measured and predicted phases of these elements, in the same method. Most of those were relaxed by a learned potential and then loosely by DFT, which in a few left the potential's cell as it was.", "The energies of the metals with a U, and of O₂, F₂ and Cl₂, each have a shift that is fitted to measured formation enthalpies.", "The states at the Fermi level are averaged over about 0.1 eV.", "A label such as O1 counts that element's sites, in the structure's order.", "Our list of phases has no other structure of this formula, so none was compared.", "r²SCAN+U can choose the wrong magnetic order, or give one to a crystal that really has none.", "With a U, an order of the d orbitals can distort a crystal far more than it really does."], "caution": "Some of these results are doubtful; see the notes after them.", "values": {"formation_energy_eV_per_atom": -1.329, "energy_above_hull_meV_per_atom": 151, "band_gap_eV": 0.0, "states_at_fermi_level_per_eV_per_atom": 0.13, "unenhanced_sommerfeld_coefficient_mJ_per_K2_per_mol_of_atoms": 0.3, "density_g_per_cm3": 7.4, "volume_Å3_per_atom": 13.63, "magnetic_order": "antiferromagnetic", "kind_of_order_is_decided_in_this_method": true, "net_moment_μB_per_formula_unit": 0.0, "formation_energy_with_spin_orbit_eV_per_atom": -1.237, "band_gap_with_spin_orbit_eV": 0.0, "states_at_fermi_level_with_spin_orbit_per_eV_per_atom": 0.13, "dimensions_of_bonding": 3, "is_polar": false, "nearest_neighbours_Å": {"Mn–O": 1.88, "Te–O": 1.92, "Bi–O": 2.21}, "neighbours": {"Bi": "6 O at 2.21 to 2.42 Å [BiO₆ octahedron, angles 81 to 100°]", "Mn": "6 O (2 at 1.88, 2 at 2.03 and 2 at 2.56 Å)", "Te": "6 O (2 at 1.92, 2 at 1.93 and 2 at 1.98 Å) [TeO₆ octahedron, angles 81 to 99°]", "O1": "1 Mn at 1.88 Å and 2 Bi at 2.25 Å", "O2": "1 Te at 1.93 Å and 2 Bi at 2.26 Å", "O3": "1 Te at 1.98 Å, 1 Mn at 2.03 Å (Te–O–Mn 115°) and 1 Bi at 2.42 Å", "O4": "1 Te at 1.92 Å, 1 Bi at 2.21 Å (Te–O–Bi 141°) and 1 Mn at 2.56 Å"}, "shortest_distances_of_other_pairs_Å": {"Bi–Bi": 3.34, "Bi–Mn": 3.7}, "lowest_mixture_of_other_formulas": [{"formula": "Bi2TeO6", "space_group": "P2_1/c", "share_of_atoms": 0.75, "formation_energy_eV_per_atom": -1.362, "structure_is_from": "our own calculations"}, {"formula": "MnO2", "space_group": "P4_2/mnm", "share_of_atoms": 0.25, "formation_energy_eV_per_atom": -1.836, "structure_is_from": "the Materials Project"}], "energy_above_that_mixture_meV_per_atom": 151}, "structure": {"cell": {"a": 7.145, "b": 6.792, "c": 6.772, "beta": 95.6}, "sites": [["Bi", "4i", 0.4869, 0, 0.2445], ["Mn", "2a", 0, 0, 0], ["Te", "2c", 0, 0, 0.5], ["O", "4g", 0, 0.2771, 0], ["O", "4h", 0, 0.2845, 0.5], ["O", "4i", 0.1508, 0, 0.2702], ["O", "4i", 0.202, 0, 0.7088]], "relaxed_in": "r²SCAN+U (U = 1.7 eV on Mn)", "before_relaxation": {"source": "a calculated one from the Alexandria database", "space_group": "Cmmm", "cell": {"a": 6.93, "b": 7.147, "c": 6.807}, "sites": [["Bi", "4k", 0, 0, 0.2456], ["Mn", "2b", 0.5, 0, 0], ["Te", "2c", 0.5, 0, 0.5], ["O", "4g", 0.2167, 0, 0], ["O", "4h", 0.2174, 0, 0.5], ["O", "8n", 0, 0.3224, 0.2758]]}}, "notes_on_the_results": {"notes": ["A learned potential took the relaxation's first steps, and DFT finished it.", "The values with spin–orbit coupling rest on a further run, with no atom moved and the spins started along c. All the others leave it out. In our tests on four compounds of Pb, formation energies lay 0.12 eV per atom below measured enthalpies on average without the coupling, and 0.03 below with it. The coupling's change in the states at the Fermi level is only rough, above all near a band's edge, since its tetrahedra aren't corrected for the bands' curvature.", "Through its 6 O, Bi shares edges with 2 Bi, and corners with 4 Mn and 4 Te. Through its 6 O, Mn shares edges with 2 Te, and corners with 8 Bi. Through its 6 O, Te shares edges with 2 Mn, and corners with 8 Bi.", "The formation energy is relative to rhombohedral Bi, Mn's fitted energy, trigonal Te and O₂'s fitted energy.", "Occupations of the d shells' natural orbitals, out of 1 for each spin, with U = 1.7 eV on Mn: Mn, majority 0.99 × 2, 0.98 × 2, 0.53 and minority 0.24, 0.10, 0.09, 0.08, 0.03.", "The electrons with a U may settle in several states, and this is the lowest that a search found in this cell. The orbitals with a U have less symmetry than the starting structure, and the atoms were free to follow.", "The crystal comes out as a metal with its U, which suits insulators: a U favours moments, and an order of charges or orbitals that would open a gap can be missed.", "r²SCAN+U can leave a compound of trivalent Mn without a gap, and in another magnetic order, where the real one is an insulating antiferromagnet.", "The search for its ground state included starts in which octahedra of Mn had been given a Jahn–Teller distortion, and the lowest state came from those. Other distortions weren't searched for, so the crystal may be unstable against one.", "Its competing phases had fewer starts in their searches, so one with Mn may have a lower state too, which would raise the energy above the hull."]}, "run_times": {"relaxation_and_ground_state": ["The learned potential PET-OMat, first guess at the structure, which DFT may not use (12 atoms): 7 s on 4 vCPUs (Intel Xeon).", "r²SCAN+U single point, 8 runs (spin-polarised): from 10 s (24 atoms, 16 k-points, light settings) to 34 s (12 atoms, 192 k-points, light settings) on 4 vCPUs, summing to 2.9 min.", "r²SCAN+U single point, 7 runs (spin-polarised): from 11 s (24 atoms, 96 k-points, light settings) to 25 s (24 atoms, 300 k-points) on 16 vCPUs (AMD EPYC), summing to 2.0 min.", "r²SCAN+U search for the lowest filling of the orbitals, 3 runs (spin-polarised, light settings): from 11 s (12 atoms, 18 k-points) to 21 s (24 atoms, 12 k-points) on 4 vCPUs, summing to 44 s.", "r²SCAN+U search for the lowest filling of the orbitals (24 atoms, 9 k-points, spin-polarised, light settings): 63 s on 16 vCPUs (Intel Xeon).", "r²SCAN+U relaxation, 2 runs (spin-polarised): 18 s (12 atoms, 256 k-points, 6 steps) and 18 s (24 atoms, 128 k-points, 5 steps) on 16 vCPUs (AMD EPYC).", "r²SCAN+U single point, 22 runs (spin-polarised): from 5 s (24 atoms, 16 k-points, light settings) to 2.6 min (24 atoms, 288 k-points) on 16 vCPUs (Intel Xeon), summing to 11 min.", "r²SCAN+U single point (12 atoms, 64 k-points, spin-polarised): 19 s on 4 vCPUs (Intel Xeon).", "r²SCAN+U relaxation, 3 runs (spin-polarised): from 31 s (12 atoms, 256 k-points, 6 steps) to 2.0 min (24 atoms, 128 k-points, 5 steps) on 16 vCPUs (Intel Xeon), summing to 3.8 min.", "r²SCAN+U single point with band energies (24 atoms, 288 k-points, bands at 218 k-points, spin-polarised): 72 s on 16 vCPUs (Intel Xeon).", "r²SCAN+U single point with density of states (24 atoms, 75 k-points, 600-point k-mesh for the density of states, spin-polarised): 74 s on 16 vCPUs (Intel Xeon).", "r²SCAN+U+SOC single point with density of states (24 atoms, 75 k-points, 600-point k-mesh for the density of states): 14 min on 16 vCPUs (Intel Xeon).", "Together these used 9.4 vCPU-hours."]}}